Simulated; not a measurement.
{"material": "amorphous Si₀.₇Al₀.₃O₁.₈₅ on 4H-SiC", "family": "amorphous insulators on GaN and silicon carbide", "design": {"channel": "4H-SiC", "host": "Si", "guest": "Al", "share": 0.3, "nitrogen": 0}, "what": "one periodic stack of amorphous Si₀.₇Al₀.₃O₁.₈₅ and 4H-SiC(0001), with two interfaces", "formula": "Al12C120H24O86Si148", "method": "Quenched from the melt with the learned potential PET-MAD, and partly relaxed in r²SCAN with the channel's inner planes held. The barriers use this stack's line-up, HSE06 edges for the channel, and dielectric-dependent PBE0 edges for the vibrating glass. The channel is two mirrored halves, whose backs are capped with hydrogen and face each other across a gap.", "check_against_measurements": {"summary": "Barriers for holes were compared with 18 photoemission values from three groups, mostly of simple oxides on GaN. A change of insulator within one group's values was 0.63 eV off, against 1.03 eV for predicting no change, but among the metal oxides alone it was hardly better than predicting no change. Barriers for electrons failed the same check (1.6 eV off, no better than no change), and oxynitrides, the interface's own dipole and the other properties are unchecked.", "properties": {"barrier for holes": {"bar": "missed, with an error in a change of 0.63 eV, where 0.5 was allowed and predicting no change gives 1.03", "least_change_taken_as_resolved": "0.65 eV"}}, "failed": {"barrier for electrons": "an error in a change of 1.63 eV, against a bar of 0.50 and 1.60 for predicting no change"}}, "known_limit": "Against 12 measured cases on GaN and SiC, ten of this method's conduction edges were within about 0.8 eV, as often high as low. MgO's was about 3 eV too low, and that of an oxide of Al and Ti 1.5 eV too high. So a change in the barrier for electrons between insulators was no better than predicting none.", "caveats": ["By our own rule, a cell is partly crystallised if its cations' strongest Bragg peak is over half a perfect crystal's. Glassy ones have 0.15 to 0.4 of it, and some lie between.", "The hybrid's gaps of these glasses can miss those of real films by about 2 eV either way. Silica's is 9.9 eV against a measured 8.9 (Afanas'ev and Stesmans, 2000), and MgO's barriers on GaN are 2.3 eV for holes and 0.1 for electrons, against a measured 1.2 and 2.8 (Supardan and colleagues, 2019)."], "against_photoemission": "This very pair wasn't compared. In the check's SiO₂ on 4H-SiC, the insulator's conduction edge over the channel's valence edge is 0.13 eV above one group's measured value, and the barrier for holes is 0.88 eV above one group's measured value. This design may miss by another amount.", "quench_ps": 13.8, "partly_crystallised": false, "strongest_bragg_peak_of_the_cations": 0.172, "barriers_ev": {"electrons": 2.845, "holes": 2.955}, "r2scan_gap_at_one_k_point_ev": 1.929, "largest_force_left_ev_angstrom": 0.05, "structure_from_learned_potential": {"lattice_angstrom": [[9.228, 5.328, 0.0], [-9.228, 5.328, 0.0], [0.0, 0.0, 47.139]], "sites_fractional": [["Si", 0.0016, 0.5005, 0.5785], ["Si", 0.1707, 0.832, 0.5799], ["Si", 0.9998, 0.0038, 0.5817], ["Si", 0.1685, 0.3328, 0.5802], ["Si", 0.3327, 0.6648, 0.5783], ["Si", 0.3267, 0.1577, 0.5837], ["Si", 0.5011, 0.5065, 0.5835], ["Si", 0.6679, 0.8327, 0.5815], ["Si", 0.5058, 0.0012, 0.5805], ["Si", 0.6704, 0.3333, 0.5804], ["Si", 0.8339, 0.6627, 0.5825], ["Si", 0.8367, 0.1673, 0.5811], ["C", 0.1665, 0.665, 0.5663], ["C", 0.3362, 0.9995, 0.5682], ["C", 0.1681, 0.1657, 0.5677], ["C", 0.3339, 0.499, 0.5675], ["C", 0.5004, 0.8319, 0.5675], ["C", 0.4979, 0.3318, 0.5714], ["C", 0.6706, 0.6664, 0.5686], ["C", 0.8327, 0.9996, 0.5678], ["C", 0.6706, 0.1679, 0.5676], ["C", 0.8355, 0.5006, 0.567], ["C", 0.0011, 0.8338, 0.5702], ["C", 0.0017, 0.3346, 0.5674], ["Si", 0.1665, 0.6662, 0.5267], ["Si", 0.3339, 0.0004, 0.528], ["Si", 0.1673, 0.1664, 0.5279], ["Si", 0.3337, 0.4996, 0.5276], ["Si", 0.5003, 0.8332, 0.5276], ["Si", 0.4988, 0.3329, 0.5292], ["Si", 0.6676, 0.6665, 0.5284], ["Si", 0.8331, 0.9998, 0.5279], ["Si", 0.6676, 0.1668, 0.5277], ["Si", 0.8335, 0.5002, 0.5273], ["Si", 0.9995, 0.8336, 0.5285], ["Si", 0.0, 0.3334, 0.5274], ["C", 0.1667, 0.5, 0.5147], ["C", 0.3333, 0.8333, 0.5147], ["C", 0.1667, 1.0, 0.5147], ["C", 0.3333, 0.3333, 0.5147], ["C", 0.5, 0.6667, 0.5147], ["C", 0.5, 0.1667, 0.5147], ["C", 0.6667, 0.5, 0.5147], ["C", 0.8333, 0.8333, 0.5147], ["C", 0.6667, 1.0, 0.5147], ["C", 0.8333, 0.3333, 0.5147], ["C", 0.0, 0.6667, 0.5147], ["C", 0.0, 0.1667, 0.5147], ["Si", 0.1667, 0.5, 0.4745], ["Si", 0.3333, 0.8333, 0.4745], ["Si", 0.1667, 1.0, 0.4745], ["Si", 0.3333, 0.3333, 0.4745], ["Si", 0.5, 0.6667, 0.4745], ["Si", 0.5, 0.1667, 0.4745], ["Si", 0.6667, 0.5, 0.4745], ["Si", 0.8333, 0.8333, 0.4745], ["Si", 0.6667, 1.0, 0.4745], ["Si", 0.8333, 0.3333, 0.4745], ["Si", 0.0, 0.6667, 0.4745], ["Si", 0.0, 0.1667, 0.4745], ["C", 0.1667, 0.6667, 0.4611], ["C", 0.3333, 0.0, 0.4611], ["C", 0.1667, 0.1667, 0.4611], ["C", 0.3333, 0.5, 0.4611], ["C", 0.5, 0.8333, 0.4611], ["C", 0.5, 0.3333, 0.4611], ["C", 0.6667, 0.6667, 0.4611], ["C", 0.8333, 0.0, 0.4611], ["C", 0.6667, 0.1667, 0.4611], ["C", 0.8333, 0.5, 0.4611], ["C", 0.0, 0.8333, 0.4611], ["C", 0.0, 0.3333, 0.4611], ["Si", 0.1667, 0.6667, 0.4211], ["Si", 0.3333, 0.0, 0.4211], ["Si", 0.1667, 0.1667, 0.4211], ["Si", 0.3333, 0.5, 0.4211], ["Si", 0.5, 0.8333, 0.4211], ["Si", 0.5, 0.3333, 0.4211], ["Si", 0.6667, 0.6667, 0.4211], ["Si", 0.8333, 0.0, 0.4211], ["Si", 0.6667, 0.1667, 0.4211], ["Si", 0.8333, 0.5, 0.4211], ["Si", 0.0, 0.8333, 0.4211], ["Si", 0.0, 0.3333, 0.4211], ["C", 1.0, 0.5, 0.4079], ["C", 0.1667, 0.8333, 0.4079], ["C", 0.0, 0.0, 0.4079], ["C", 0.1667, 0.3333, 0.4079], ["C", 0.3333, 0.6667, 0.4079], ["C", 0.3333, 0.1667, 0.4079], ["C", 0.5, 0.5, 0.4079], ["C", 0.6667, 0.8333, 0.4079], ["C", 0.5, 1.0, 0.4079], ["C", 0.6667, 0.3333, 0.4079], ["C", 0.8333, 0.6667, 0.4079], ["C", 0.8333, 0.1667, 0.4079], ["Si", 1.0, 0.5, 0.3677], ["Si", 0.1667, 0.8333, 0.3677], ["Si", 0.0, 0.0, 0.3677], ["Si", 0.1667, 0.3333, 0.3677], ["Si", 0.3333, 0.6667, 0.3677], ["Si", 0.3333, 0.1667, 0.3677], ["Si", 0.5, 0.5, 0.3677], ["Si", 0.6667, 0.8333, 0.3677], ["Si", 0.5, 1.0, 0.3677], ["Si", 0.6667, 0.3333, 0.3677], ["Si", 0.8333, 0.6667, 0.3677], ["Si", 0.8333, 0.1667, 0.3677], ["C", 0.1667, 0.6667, 0.3543], ["C", 0.3333, 0.0, 0.3543], ["C", 0.1667, 0.1667, 0.3543], ["C", 0.3333, 0.5, 0.3543], ["C", 0.5, 0.8333, 0.3543], ["C", 0.5, 0.3333, 0.3543], ["C", 0.6667, 0.6667, 0.3543], ["C", 0.8333, 0.0, 0.3543], ["C", 0.6667, 0.1667, 0.3543], ["C", 0.8333, 0.5, 0.3543], ["C", 0.0, 0.8333, 0.3543], ["C", 0.0, 0.3333, 0.3543], ["H", 0.1667, 0.6667, 0.3316], ["H", 0.3333, 0.0, 0.3316], ["H", 0.1667, 0.1667, 0.3316], ["H", 0.3333, 0.5, 0.3316], ["H", 0.5, 0.8333, 0.3316], ["H", 0.5, 0.3333, 0.3316], ["H", 0.6667, 0.6667, 0.3316], ["H", 0.8333, 0.0, 0.3316], ["H", 0.6667, 0.1667, 0.3316], ["H", 0.8333, 0.5, 0.3316], ["H", 0.0, 0.8333, 0.3316], ["H", 0.0, 0.3333, 0.3316], ["Si", 0.9994, 0.5107, 0.9982], ["Si", 0.1653, 0.8401, 0.0006], ["Si", 0.0003, 0.0088, 0.9985], ["Si", 0.1652, 0.3368, 0.9978], ["Si", 0.3315, 0.6697, 0.9987], ["Si", 0.3362, 0.1737, 0.999], ["Si", 0.5052, 0.5066, 0.0003], ["Si", 0.6714, 0.8415, 0.0019], ["Si", 0.5019, 0.01, 0.9984], ["Si", 0.6665, 0.3368, 0.0009], ["Si", 0.8345, 0.6729, 0.0042], ["Si", 0.8339, 0.1726, 0.9991], ["C", 0.1667, 0.6723, 0.0127], ["C", 0.3333, 0.0045, 0.0127], ["C", 0.1689, 0.172, 0.0124], ["C", 0.3349, 0.504, 0.0116], ["C", 0.4997, 0.8391, 0.0114], ["C", 0.5009, 0.339, 0.0137], ["C", 0.6679, 0.6719, 0.0151], ["C", 0.8355, 0.0072, 0.014], ["C", 0.6674, 0.1707, 0.0136], ["C", 0.8335, 0.5044, 0.0135], ["C", 0.0003, 0.8408, 0.0139], ["C", 0.0011, 0.3432, 0.012], ["Si", 0.1666, 0.667, 0.0531], ["Si", 0.3334, 0.0008, 0.053], ["Si", 0.1671, 0.1676, 0.0527], ["Si", 0.3331, 0.5001, 0.0527], ["Si", 0.4996, 0.8348, 0.0528], ["Si", 0.4995, 0.334, 0.0535], ["Si", 0.6667, 0.6672, 0.0545], ["Si", 0.8342, 0.0017, 0.0535], ["Si", 0.6668, 0.1668, 0.0533], ["Si", 0.8335, 0.4999, 0.0538], ["Si", 0.0004, 0.8356, 0.0539], ["Si", 0.0003, 0.3355, 0.0525], ["C", 0.1667, 0.5, 0.0667], ["C", 0.3333, 0.8333, 0.0667], ["C", 0.1667, 1.0, 0.0667], ["C", 0.3333, 0.3333, 0.0667], ["C", 0.5, 0.6667, 0.0667], ["C", 0.5, 0.1667, 0.0667], ["C", 0.6667, 0.5, 0.0667], ["C", 0.8333, 0.8333, 0.0667], ["C", 0.6667, 1.0, 0.0667], ["C", 0.8333, 0.3333, 0.0667], ["C", 0.0, 0.6667, 0.0667], ["C", 0.0, 0.1667, 0.0667], ["Si", 0.1667, 0.5, 0.1068], ["Si", 0.3333, 0.8333, 0.1068], ["Si", 0.1667, 1.0, 0.1068], ["Si", 0.3333, 0.3333, 0.1068], ["Si", 0.5, 0.6667, 0.1068], ["Si", 0.5, 0.1667, 0.1068], ["Si", 0.6667, 0.5, 0.1068], ["Si", 0.8333, 0.8333, 0.1068], ["Si", 0.6667, 1.0, 0.1068], ["Si", 0.8333, 0.3333, 0.1068], ["Si", 0.0, 0.6667, 0.1068], ["Si", 0.0, 0.1667, 0.1068], ["C", 0.1667, 0.6667, 0.1202], ["C", 0.3333, 0.0, 0.1202], ["C", 0.1667, 0.1667, 0.1202], ["C", 0.3333, 0.5, 0.1202], ["C", 0.5, 0.8333, 0.1202], ["C", 0.5, 0.3333, 0.1202], ["C", 0.6667, 0.6667, 0.1202], ["C", 0.8333, 0.0, 0.1202], ["C", 0.6667, 0.1667, 0.1202], ["C", 0.8333, 0.5, 0.1202], ["C", 0.0, 0.8333, 0.1202], ["C", 0.0, 0.3333, 0.1202], ["Si", 0.1667, 0.6667, 0.1603], ["Si", 0.3333, 0.0, 0.1603], ["Si", 0.1667, 0.1667, 0.1603], ["Si", 0.3333, 0.5, 0.1603], ["Si", 0.5, 0.8333, 0.1603], ["Si", 0.5, 0.3333, 0.1603], ["Si", 0.6667, 0.6667, 0.1603], ["Si", 0.8333, 0.0, 0.1603], ["Si", 0.6667, 0.1667, 0.1603], ["Si", 0.8333, 0.5, 0.1603], ["Si", 0.0, 0.8333, 0.1603], ["Si", 0.0, 0.3333, 0.1603], ["C", 1.0, 0.5, 0.1735], ["C", 0.1667, 0.8333, 0.1735], ["C", 0.0, 0.0, 0.1735], ["C", 0.1667, 0.3333, 0.1735], ["C", 0.3333, 0.6667, 0.1735], ["C", 0.3333, 0.1667, 0.1735], ["C", 0.5, 0.5, 0.1735], ["C", 0.6667, 0.8333, 0.1735], ["C", 0.5, 1.0, 0.1735], ["C", 0.6667, 0.3333, 0.1735], ["C", 0.8333, 0.6667, 0.1735], ["C", 0.8333, 0.1667, 0.1735], ["Si", 1.0, 0.5, 0.2137], ["Si", 0.1667, 0.8333, 0.2137], ["Si", 0.0, 0.0, 0.2137], ["Si", 0.1667, 0.3333, 0.2137], ["Si", 0.3333, 0.6667, 0.2137], ["Si", 0.3333, 0.1667, 0.2137], ["Si", 0.5, 0.5, 0.2137], ["Si", 0.6667, 0.8333, 0.2137], ["Si", 0.5, 1.0, 0.2137], ["Si", 0.6667, 0.3333, 0.2137], ["Si", 0.8333, 0.6667, 0.2137], ["Si", 0.8333, 0.1667, 0.2137], ["C", 0.1667, 0.6667, 0.227], ["C", 0.3333, 0.0, 0.227], ["C", 0.1667, 0.1667, 0.227], ["C", 0.3333, 0.5, 0.227], ["C", 0.5, 0.8333, 0.227], ["C", 0.5, 0.3333, 0.227], ["C", 0.6667, 0.6667, 0.227], ["C", 0.8333, 0.0, 0.227], ["C", 0.6667, 0.1667, 0.227], ["C", 0.8333, 0.5, 0.227], ["C", 0.0, 0.8333, 0.227], ["C", 0.0, 0.3333, 0.227], ["H", 0.1667, 0.6667, 0.2497], ["H", 0.3333, 0.0, 0.2497], ["H", 0.1667, 0.1667, 0.2497], ["H", 0.3333, 0.5, 0.2497], ["H", 0.5, 0.8333, 0.2497], ["H", 0.5, 0.3333, 0.2497], ["H", 0.6667, 0.6667, 0.2497], ["H", 0.8333, 0.0, 0.2497], ["H", 0.6667, 0.1667, 0.2497], ["H", 0.8333, 0.5, 0.2497], ["H", 0.0, 0.8333, 0.2497], ["H", 0.0, 0.3333, 0.2497], ["O", 0.1833, 0.8087, 0.614], ["O", 0.6523, 0.8279, 0.6154], ["O", 0.8314, 0.6827, 0.8705], ["O", 0.9637, 0.9535, 0.8889], ["O", 0.3286, 0.5994, 0.7113], ["Si", 0.6165, 0.9854, 0.7971], ["O", 0.8869, 0.1275, 0.8578], ["Si", 0.6163, 0.7734, 0.9027], ["O", 0.3239, 0.21, 0.7356], ["O", 0.5765, 0.296, 0.6926], ["O", 0.1459, 0.0767, 0.8353], ["O", 0.5663, 0.6623, 0.8766], ["Al", 0.1597, 0.4754, 0.8813], ["Si", 0.5141, 0.19, 0.951], ["O", 0.2943, 0.206, 0.7846], ["O", 0.1482, 0.3229, 0.9639], ["O", 0.0573, 0.0151, 0.7656], ["Si", 0.0076, 0.1783, 0.6295], ["O", 0.1081, 0.781, 0.7171], ["O", 0.2693, 0.1563, 0.6734], ["O", 0.851, 0.7155, 0.6885], ["O", 0.1936, 0.6721, 0.6626], ["Si", 0.1768, 0.6707, 0.6297], ["O", 0.5047, 0.0394, 0.964], ["O", 0.5396, 0.9404, 0.7671], ["O", 0.3312, 0.9901, 0.835], ["O", 0.3903, 0.0187, 0.658], ["O", 0.3666, 0.1829, 0.9647], ["O", 0.989, 0.5495, 0.9633], ["O", 0.7181, 0.9405, 0.8947], ["Si", 0.3674, 0.3446, 0.7628], ["Si", 0.2311, 0.0754, 0.7604], ["Si", 0.2527, 0.8222, 0.7345], ["O", 0.5807, 0.5866, 0.7043], ["Al", 0.0327, 0.0424, 0.807], ["O", 0.4131, 0.6051, 0.6649], ["O", 0.1059, 0.8977, 0.6568], ["Al", 0.9432, 0.0122, 0.7345], ["O", 0.3296, 0.1537, 0.8784], ["O", 0.7685, 0.5571, 0.7357], ["Si", 0.2253, 0.7731, 0.8851], ["O", 0.5782, 0.1477, 0.8627], ["Al", 0.4044, 0.2525, 0.6992], ["O", 0.8425, 0.1702, 0.9652], ["Si", 0.8373, 0.3258, 0.7932], ["O", 0.6724, 0.1519, 0.6623], ["Al", 0.8953, 0.2393, 0.735], ["O", 0.9992, 0.0313, 0.6158], ["O", 0.1325, 0.6159, 0.8716], ["Si", 0.2396, 0.0398, 0.8549], ["Si", 0.2553, 0.0387, 0.6495], ["O", 0.3892, 0.865, 0.8741], ["Si", 0.4714, 0.9922, 0.8501], ["O", 0.7067, 0.712, 0.9215], ["Si", 0.3429, 0.6115, 0.7473], ["O", 0.7109, 0.1582, 0.7985], ["O", 0.3158, 0.6611, 0.6144], ["Si", 0.9609, 0.8026, 0.8891], ["O", 0.9968, 0.0206, 0.9643], ["O", 0.655, 0.3273, 0.9665], ["O", 0.0056, 0.1871, 0.807], ["O", 0.4859, 0.7576, 0.9217], ["Al", 0.0339, 0.8414, 0.6911], ["O", 0.7811, 0.8218, 0.7325], ["O", 0.9074, 0.8712, 0.8182], ["O", 0.134, 0.8308, 0.9659], ["Si", 0.888, 0.0567, 0.8882], ["Si", 0.9886, 0.2606, 0.8355], ["O", 0.8651, 0.1788, 0.6156], ["Al", 0.3552, 0.7457, 0.6833], ["O", 0.2466, 0.6872, 0.7535], ["O", 0.8358, 0.6314, 0.6174], ["O", 0.8021, 0.0496, 0.7439], ["O", 0.238, 0.7556, 0.9193], ["O", 0.6831, 0.8239, 0.9676], ["Si", 0.75, 0.6721, 0.7157], ["O", 0.7646, 0.4291, 0.7879], ["O", 0.5352, 0.2179, 0.9183], ["Si", 0.5334, 0.0163, 0.6487], ["O", 0.0477, 0.0025, 0.7058], ["Si", 0.6572, 0.5918, 0.862], ["O", 0.5291, 0.0157, 0.6143], ["O", 0.2446, 0.5143, 0.9134], ["O", 0.648, 0.6364, 0.8291], ["O", 0.0097, 0.5266, 0.617], ["O", 0.1337, 0.8628, 0.8758], ["Si", 0.4204, 0.5358, 0.6943], ["Al", 0.1207, 0.1868, 0.6918], ["Si", 0.7213, 0.2928, 0.6833], ["O", 0.0399, 0.2145, 0.7224], ["O", 0.8354, 0.6795, 0.9666], ["O", 0.1311, 0.3609, 0.8544], ["O", 0.3237, 0.3648, 0.6968], ["Al", 0.5193, 0.249, 0.8827], ["O", 0.3778, 0.8663, 0.7105], ["Al", 0.5005, 0.6955, 0.6338], ["O", 0.9711, 0.1774, 0.912], ["Si", 0.7133, 0.5185, 0.7684], ["O", 0.4945, 0.5401, 0.6164], ["O", 0.5939, 0.4261, 0.8693], ["Si", 0.3177, 0.6657, 0.9304], ["Si", 0.6842, 0.6846, 0.9546], ["O", 0.1498, 0.3188, 0.6146], ["O", 0.314, 0.6604, 0.9644], ["O", 0.9268, 0.3427, 0.7649], ["Si", 0.75, 0.7637, 0.8074], ["O", 0.7066, 0.3489, 0.6145], ["O", 0.2933, 0.443, 0.7577], ["Si", 0.8327, 0.4884, 0.631], ["O", 0.9714, 0.7258, 0.9186], ["O", 0.2939, 0.1191, 0.6177], ["Al", 0.993, 0.1732, 0.9486], ["O", 0.6982, 0.8777, 0.7933], ["O", 0.0256, 0.1933, 0.6624], ["Al", 0.6544, 0.8732, 0.7534], ["O", 0.7583, 0.6752, 0.7807], ["O", 0.822, 0.4423, 0.6632], ["O", 0.9259, 0.3639, 0.8233], ["O", 0.5362, 0.9277, 0.827], ["O", 0.5116, 0.6949, 0.7516], ["O", 0.5446, 0.5358, 0.9656], ["O", 0.2776, 0.957, 0.756], ["Si", 0.9961, 0.6967, 0.9509], ["O", 0.5015, 0.8544, 0.6577], ["O", 0.5367, 0.4268, 0.7654], ["O", 0.8165, 0.2885, 0.7083]]}, "structure_after_r2scan": {"lattice_angstrom": [[9.228, 5.328, 0.0], [-9.228, 5.328, 0.0], [0.0, 0.0, 47.139]], "sites_fractional": [["Si", 0.9993, 0.4971, 0.5785], ["Si", 0.1695, 0.8288, 0.5803], ["Si", 0.9976, 0.0, 0.5818], ["Si", 0.166, 0.3294, 0.5807], ["Si", 0.331, 0.6617, 0.5785], ["Si", 0.3241, 0.1533, 0.5841], ["Si", 0.499, 0.5023, 0.5837], ["Si", 0.6654, 0.8294, 0.5818], ["Si", 0.5033, 0.9983, 0.5806], ["Si", 0.6682, 0.3296, 0.5805], ["Si", 0.8316, 0.6591, 0.5828], ["Si", 0.8344, 0.164, 0.5813], ["C", 0.1648, 0.6619, 0.5664], ["C", 0.3343, 0.9965, 0.5682], ["C", 0.1665, 0.1629, 0.568], ["C", 0.3319, 0.4958, 0.5677], ["C", 0.4985, 0.8295, 0.5675], ["C", 0.4959, 0.3283, 0.5717], ["C", 0.6687, 0.6634, 0.5687], ["C", 0.8307, 0.9963, 0.5679], ["C", 0.6685, 0.1647, 0.5676], ["C", 0.8334, 0.4976, 0.567], ["C", 0.9996, 0.8305, 0.5705], ["C", 0.9999, 0.3318, 0.5675], ["Si", 0.1663, 0.6657, 0.5268], ["Si", 0.3335, 0.9999, 0.5281], ["Si", 0.1671, 0.166, 0.5282], ["Si", 0.3332, 0.4988, 0.5278], ["Si", 0.5, 0.8328, 0.5277], ["Si", 0.4983, 0.3322, 0.5293], ["Si", 0.6674, 0.666, 0.5285], ["Si", 0.8325, 0.9991, 0.5281], ["Si", 0.6674, 0.1663, 0.5278], ["Si", 0.8332, 0.4998, 0.5274], ["Si", 0.9993, 0.833, 0.5287], ["Si", 0.9998, 0.3331, 0.5275], ["C", 0.1667, 0.5, 0.5147], ["C", 0.3333, 0.8333, 0.5147], ["C", 0.1667, 1.0, 0.5147], ["C", 0.3333, 0.3333, 0.5147], ["C", 0.5, 0.6667, 0.5147], ["C", 0.5, 0.1667, 0.5147], ["C", 0.6667, 0.5, 0.5147], ["C", 0.8333, 0.8333, 0.5147], ["C", 0.6667, 1.0, 0.5147], ["C", 0.8333, 0.3333, 0.5147], ["C", 0.0, 0.6667, 0.5147], ["C", 0.0, 0.1667, 0.5147], ["Si", 0.1667, 0.5, 0.4745], ["Si", 0.3333, 0.8333, 0.4745], ["Si", 0.1667, 1.0, 0.4745], ["Si", 0.3333, 0.3333, 0.4745], ["Si", 0.5, 0.6667, 0.4745], ["Si", 0.5, 0.1667, 0.4745], ["Si", 0.6667, 0.5, 0.4745], ["Si", 0.8333, 0.8333, 0.4745], ["Si", 0.6667, 1.0, 0.4745], ["Si", 0.8333, 0.3333, 0.4745], ["Si", 0.0, 0.6667, 0.4745], ["Si", 0.0, 0.1667, 0.4745], ["C", 0.1667, 0.6667, 0.4611], ["C", 0.3333, 0.0, 0.4611], ["C", 0.1667, 0.1667, 0.4611], ["C", 0.3333, 0.5, 0.4611], ["C", 0.5, 0.8333, 0.4611], ["C", 0.5, 0.3333, 0.4611], ["C", 0.6667, 0.6667, 0.4611], ["C", 0.8333, 0.0, 0.4611], ["C", 0.6667, 0.1667, 0.4611], ["C", 0.8333, 0.5, 0.4611], ["C", 0.0, 0.8333, 0.4611], ["C", 0.0, 0.3333, 0.4611], ["Si", 0.1667, 0.6667, 0.4211], ["Si", 0.3333, 0.0, 0.4211], ["Si", 0.1667, 0.1667, 0.4211], ["Si", 0.3333, 0.5, 0.4211], ["Si", 0.5, 0.8333, 0.4211], ["Si", 0.5, 0.3333, 0.4211], ["Si", 0.6667, 0.6667, 0.4211], ["Si", 0.8333, 0.0, 0.4211], ["Si", 0.6667, 0.1667, 0.4211], ["Si", 0.8333, 0.5, 0.4211], ["Si", 0.0, 0.8333, 0.4211], ["Si", 0.0, 0.3333, 0.4211], ["C", 1.0, 0.5, 0.4079], ["C", 0.1667, 0.8333, 0.4079], ["C", 0.0, 0.0, 0.4079], ["C", 0.1667, 0.3333, 0.4079], ["C", 0.3333, 0.6667, 0.4079], ["C", 0.3333, 0.1667, 0.4079], ["C", 0.5, 0.5, 0.4079], ["C", 0.6667, 0.8333, 0.4079], ["C", 0.5, 1.0, 0.4079], ["C", 0.6667, 0.3333, 0.4079], ["C", 0.8333, 0.6667, 0.4079], ["C", 0.8333, 0.1667, 0.4079], ["Si", 1.0, 0.5, 0.3677], ["Si", 0.1667, 0.8333, 0.3677], ["Si", 0.0, 0.0, 0.3677], ["Si", 0.1667, 0.3333, 0.3677], ["Si", 0.3333, 0.6667, 0.3677], ["Si", 0.3333, 0.1667, 0.3677], ["Si", 0.5, 0.5, 0.3677], ["Si", 0.6667, 0.8333, 0.3677], ["Si", 0.5, 1.0, 0.3677], ["Si", 0.6667, 0.3333, 0.3677], ["Si", 0.8333, 0.6667, 0.3677], ["Si", 0.8333, 0.1667, 0.3677], ["C", 0.1667, 0.6667, 0.3543], ["C", 0.3333, 0.0, 0.3543], ["C", 0.1667, 0.1667, 0.3543], ["C", 0.3333, 0.5, 0.3543], ["C", 0.5, 0.8333, 0.3543], ["C", 0.5, 0.3333, 0.3543], ["C", 0.6667, 0.6667, 0.3543], ["C", 0.8333, 0.0, 0.3543], ["C", 0.6667, 0.1667, 0.3543], ["C", 0.8333, 0.5, 0.3543], ["C", 0.0, 0.8333, 0.3543], ["C", 0.0, 0.3333, 0.3543], ["H", 0.1667, 0.6667, 0.3316], ["H", 0.3333, 0.0, 0.3316], ["H", 0.1667, 0.1667, 0.3316], ["H", 0.3333, 0.5, 0.3316], ["H", 0.5, 0.8333, 0.3316], ["H", 0.5, 0.3333, 0.3316], ["H", 0.6667, 0.6667, 0.3316], ["H", 0.8333, 0.0, 0.3316], ["H", 0.6667, 0.1667, 0.3316], ["H", 0.8333, 0.5, 0.3316], ["H", 0.0, 0.8333, 0.3316], ["H", 0.0, 0.3333, 0.3316], ["Si", 0.9989, 0.5083, 0.9987], ["Si", 0.1646, 0.8379, 0.0007], ["Si", 0.9997, 0.0065, 0.9989], ["Si", 0.1646, 0.3345, 0.9981], ["Si", 0.3306, 0.667, 0.9989], ["Si", 0.336, 0.1717, 0.9993], ["Si", 0.5045, 0.5046, 0.0006], ["Si", 0.6708, 0.8395, 0.0018], ["Si", 0.5014, 0.0077, 0.9988], ["Si", 0.6657, 0.3347, 0.0011], ["Si", 0.8342, 0.6711, 0.0043], ["Si", 0.8335, 0.1707, 0.9993], ["C", 0.1669, 0.6707, 0.0128], ["C", 0.3326, 0.0025, 0.0128], ["C", 0.1688, 0.1702, 0.0126], ["C", 0.3343, 0.5021, 0.0118], ["C", 0.4992, 0.8368, 0.0113], ["C", 0.5005, 0.3376, 0.0139], ["C", 0.6677, 0.6705, 0.0152], ["C", 0.8346, 0.0051, 0.0141], ["C", 0.6674, 0.1692, 0.0137], ["C", 0.8326, 0.5025, 0.0136], ["C", 0.9999, 0.839, 0.014], ["C", 0.0006, 0.3413, 0.0122], ["Si", 0.1667, 0.6668, 0.053], ["Si", 0.333, 0.0003, 0.053], ["Si", 0.1672, 0.1672, 0.0527], ["Si", 0.333, 0.4995, 0.0526], ["Si", 0.4996, 0.8344, 0.0527], ["Si", 0.4994, 0.3338, 0.0535], ["Si", 0.6668, 0.667, 0.0544], ["Si", 0.8339, 0.0012, 0.0534], ["Si", 0.6668, 0.1665, 0.0533], ["Si", 0.8332, 0.4994, 0.0537], ["Si", 0.0003, 0.8353, 0.0538], ["Si", 0.0001, 0.3352, 0.0526], ["C", 0.1667, 0.5, 0.0667], ["C", 0.3333, 0.8333, 0.0667], ["C", 0.1667, 1.0, 0.0667], ["C", 0.3333, 0.3333, 0.0667], ["C", 0.5, 0.6667, 0.0667], ["C", 0.5, 0.1667, 0.0667], ["C", 0.6667, 0.5, 0.0667], ["C", 0.8333, 0.8333, 0.0667], ["C", 0.6667, 1.0, 0.0667], ["C", 0.8333, 0.3333, 0.0667], ["C", 0.0, 0.6667, 0.0667], ["C", 0.0, 0.1667, 0.0667], ["Si", 0.1667, 0.5, 0.1068], ["Si", 0.3333, 0.8333, 0.1068], ["Si", 0.1667, 1.0, 0.1068], ["Si", 0.3333, 0.3333, 0.1068], ["Si", 0.5, 0.6667, 0.1068], ["Si", 0.5, 0.1667, 0.1068], ["Si", 0.6667, 0.5, 0.1068], ["Si", 0.8333, 0.8333, 0.1068], ["Si", 0.6667, 1.0, 0.1068], ["Si", 0.8333, 0.3333, 0.1068], ["Si", 0.0, 0.6667, 0.1068], ["Si", 0.0, 0.1667, 0.1068], ["C", 0.1667, 0.6667, 0.1202], ["C", 0.3333, 0.0, 0.1202], ["C", 0.1667, 0.1667, 0.1202], ["C", 0.3333, 0.5, 0.1202], ["C", 0.5, 0.8333, 0.1202], ["C", 0.5, 0.3333, 0.1202], ["C", 0.6667, 0.6667, 0.1202], ["C", 0.8333, 0.0, 0.1202], ["C", 0.6667, 0.1667, 0.1202], ["C", 0.8333, 0.5, 0.1202], ["C", 0.0, 0.8333, 0.1202], ["C", 0.0, 0.3333, 0.1202], ["Si", 0.1667, 0.6667, 0.1603], ["Si", 0.3333, 0.0, 0.1603], ["Si", 0.1667, 0.1667, 0.1603], ["Si", 0.3333, 0.5, 0.1603], ["Si", 0.5, 0.8333, 0.1603], ["Si", 0.5, 0.3333, 0.1603], ["Si", 0.6667, 0.6667, 0.1603], ["Si", 0.8333, 0.0, 0.1603], ["Si", 0.6667, 0.1667, 0.1603], ["Si", 0.8333, 0.5, 0.1603], ["Si", 0.0, 0.8333, 0.1603], ["Si", 0.0, 0.3333, 0.1603], ["C", 1.0, 0.5, 0.1735], ["C", 0.1667, 0.8333, 0.1735], ["C", 0.0, 0.0, 0.1735], ["C", 0.1667, 0.3333, 0.1735], ["C", 0.3333, 0.6667, 0.1735], ["C", 0.3333, 0.1667, 0.1735], ["C", 0.5, 0.5, 0.1735], ["C", 0.6667, 0.8333, 0.1735], ["C", 0.5, 1.0, 0.1735], ["C", 0.6667, 0.3333, 0.1735], ["C", 0.8333, 0.6667, 0.1735], ["C", 0.8333, 0.1667, 0.1735], ["Si", 1.0, 0.5, 0.2137], ["Si", 0.1667, 0.8333, 0.2137], ["Si", 0.0, 0.0, 0.2137], ["Si", 0.1667, 0.3333, 0.2137], ["Si", 0.3333, 0.6667, 0.2137], ["Si", 0.3333, 0.1667, 0.2137], ["Si", 0.5, 0.5, 0.2137], ["Si", 0.6667, 0.8333, 0.2137], ["Si", 0.5, 1.0, 0.2137], ["Si", 0.6667, 0.3333, 0.2137], ["Si", 0.8333, 0.6667, 0.2137], ["Si", 0.8333, 0.1667, 0.2137], ["C", 0.1667, 0.6667, 0.227], ["C", 0.3333, 0.0, 0.227], ["C", 0.1667, 0.1667, 0.227], ["C", 0.3333, 0.5, 0.227], ["C", 0.5, 0.8333, 0.227], ["C", 0.5, 0.3333, 0.227], ["C", 0.6667, 0.6667, 0.227], ["C", 0.8333, 0.0, 0.227], ["C", 0.6667, 0.1667, 0.227], ["C", 0.8333, 0.5, 0.227], ["C", 0.0, 0.8333, 0.227], ["C", 0.0, 0.3333, 0.227], ["H", 0.1667, 0.6667, 0.2497], ["H", 0.3333, 0.0, 0.2497], ["H", 0.1667, 0.1667, 0.2497], ["H", 0.3333, 0.5, 0.2497], ["H", 0.5, 0.8333, 0.2497], ["H", 0.5, 0.3333, 0.2497], ["H", 0.6667, 0.6667, 0.2497], ["H", 0.8333, 0.0, 0.2497], ["H", 0.6667, 0.1667, 0.2497], ["H", 0.8333, 0.5, 0.2497], ["H", 0.0, 0.8333, 0.2497], ["H", 0.0, 0.3333, 0.2497], ["O", 0.1851, 0.804, 0.6143], ["O", 0.6484, 0.8213, 0.6157], ["O", 0.8307, 0.6747, 0.8708], ["O", 0.9649, 0.9452, 0.8896], ["O", 0.3182, 0.5779, 0.7115], ["Si", 0.6127, 0.9661, 0.798], ["O", 0.89, 0.1179, 0.8579], ["Si", 0.6158, 0.7669, 0.9028], ["O", 0.3183, 0.1927, 0.7353], ["O", 0.5696, 0.2823, 0.6925], ["O", 0.1408, 0.0582, 0.8359], ["O", 0.5664, 0.657, 0.8765], ["Al", 0.1696, 0.4698, 0.8802], ["Si", 0.5134, 0.1856, 0.9512], ["O", 0.2834, 0.1817, 0.7842], ["O", 0.1467, 0.3184, 0.9643], ["O", 0.0478, 0.9954, 0.7648], ["Si", 0.0032, 0.1718, 0.6295], ["O", 0.1005, 0.76, 0.7161], ["O", 0.2577, 0.1357, 0.6739], ["O", 0.8409, 0.6948, 0.6887], ["O", 0.189, 0.6596, 0.6626], ["Si", 0.1747, 0.6636, 0.6298], ["O", 0.5042, 0.0362, 0.9644], ["O", 0.5299, 0.9205, 0.7685], ["O", 0.3342, 0.9804, 0.8351], ["O", 0.3812, 0.0032, 0.6584], ["O", 0.3668, 0.1798, 0.965], ["O", 0.9878, 0.5457, 0.9638], ["O", 0.7191, 0.9342, 0.8952], ["Si", 0.359, 0.3235, 0.7632], ["Si", 0.2205, 0.0544, 0.7592], ["Si", 0.2434, 0.8004, 0.7341], ["O", 0.5696, 0.5641, 0.7049], ["Al", 0.032, 0.0277, 0.807], ["O", 0.4122, 0.5976, 0.6655], ["O", 0.0964, 0.8805, 0.6566], ["Al", 0.9311, 0.991, 0.7341], ["O", 0.3297, 0.1417, 0.8783], ["O", 0.7559, 0.534, 0.7356], ["Si", 0.2296, 0.7664, 0.8852], ["O", 0.5821, 0.144, 0.8625], ["Al", 0.3963, 0.2363, 0.6987], ["O", 0.8432, 0.1676, 0.9655], ["Si", 0.8342, 0.3062, 0.7929], ["O", 0.665, 0.1397, 0.6622], ["Al", 0.8859, 0.2192, 0.7343], ["O", 0.9957, 0.0255, 0.616], ["O", 0.1468, 0.612, 0.8702], ["Si", 0.24, 0.0269, 0.8549], ["Si", 0.2461, 0.0222, 0.6491], ["O", 0.3952, 0.8671, 0.876], ["Si", 0.4755, 0.9867, 0.8506], ["O", 0.7057, 0.7053, 0.9215], ["Si", 0.3319, 0.5896, 0.7474], ["O", 0.7103, 0.1388, 0.7987], ["O", 0.3131, 0.6533, 0.6146], ["Si", 0.9617, 0.7943, 0.8892], ["O", 0.9959, 0.0171, 0.9648], ["O", 0.6537, 0.3236, 0.9667], ["O", 0.0081, 0.174, 0.8071], ["O", 0.4843, 0.7482, 0.9219], ["Al", 0.0239, 0.821, 0.6907], ["O", 0.7699, 0.7998, 0.7327], ["O", 0.9048, 0.8561, 0.8173], ["O", 0.1323, 0.8265, 0.9661], ["Si", 0.8895, 0.0488, 0.8886], ["Si", 0.9906, 0.2489, 0.8353], ["O", 0.8615, 0.1737, 0.6158], ["Al", 0.3509, 0.7298, 0.6831], ["O", 0.2352, 0.6653, 0.7535], ["O", 0.8315, 0.6247, 0.6178], ["O", 0.7894, 0.0288, 0.743], ["O", 0.2349, 0.7435, 0.9193], ["O", 0.6831, 0.8198, 0.9676], ["Si", 0.7393, 0.6509, 0.7159], ["O", 0.7582, 0.4065, 0.7872], ["O", 0.5347, 0.2116, 0.9185], ["Si", 0.5258, 0.0047, 0.6485], ["O", 0.0361, 0.9804, 0.7057], ["Si", 0.6562, 0.5839, 0.8624], ["O", 0.5237, 0.0109, 0.6144], ["O", 0.2437, 0.5035, 0.9134], ["O", 0.6459, 0.6237, 0.8293], ["O", 0.0069, 0.522, 0.6171], ["O", 0.1341, 0.8522, 0.8758], ["Si", 0.4116, 0.5176, 0.6943], ["Al", 0.1095, 0.1646, 0.6916], ["Si", 0.7155, 0.2811, 0.6831], ["O", 0.0295, 0.1924, 0.7222], ["O", 0.8353, 0.6771, 0.9666], ["O", 0.1343, 0.3521, 0.8537], ["O", 0.3139, 0.3468, 0.6961], ["Al", 0.5192, 0.2408, 0.8829], ["O", 0.3728, 0.8459, 0.7111], ["Al", 0.4978, 0.6868, 0.6339], ["O", 0.971, 0.1695, 0.9124], ["Si", 0.7051, 0.4966, 0.7686], ["O", 0.4923, 0.5321, 0.6169], ["O", 0.5905, 0.4191, 0.8705], ["Si", 0.3159, 0.655, 0.9305], ["Si", 0.6831, 0.6804, 0.9547], ["O", 0.1455, 0.314, 0.6152], ["O", 0.3115, 0.652, 0.9645], ["O", 0.9224, 0.3214, 0.7645], ["Si", 0.7473, 0.7468, 0.8069], ["O", 0.7047, 0.3427, 0.6146], ["O", 0.2846, 0.422, 0.7584], ["Si", 0.8289, 0.4817, 0.6312], ["O", 0.9712, 0.7181, 0.9187], ["O", 0.2891, 0.1096, 0.6181], ["Al", 0.9926, 0.1688, 0.949], ["O", 0.6912, 0.8573, 0.7931], ["O", 0.0179, 0.1796, 0.6626], ["Al", 0.6421, 0.8536, 0.7535], ["O", 0.7542, 0.654, 0.7809], ["O", 0.817, 0.4316, 0.6632], ["O", 0.9245, 0.3487, 0.8228], ["O", 0.5383, 0.9153, 0.8286], ["O", 0.5004, 0.6749, 0.7521], ["O", 0.5441, 0.5329, 0.966], ["O", 0.2662, 0.9352, 0.7554], ["Si", 0.9954, 0.6918, 0.9511], ["O", 0.4958, 0.8437, 0.6575], ["O", 0.5275, 0.4065, 0.7672], ["O", 0.8099, 0.2744, 0.708]]}, "definitions": "The barrier for holes is the channel's valence edge less the insulator's, and that for electrons is the insulator's conduction edge less the channel's. By our own rule, the glass's valence edge passes over one filled level for every 20 anions, which in oxides usually puts it 0.2 to 0.7 eV under the highest, and with nitrogen can put it further. Its conduction edge passes over up to as many empty levels that are spread over fewer than ten atoms.", "run_times": ["r²SCAN and HSE06 on the channel's crystal (8 atoms): 8 s on 16 vCPUs (Intel Xeon).", "melt, quench and vibrations of the glass with PET-MAD, 6 runs (114 atoms): 998 to 3,211 s each on 4 vCPUs (AMD EPYC, Intel Xeon).", "r²SCAN relaxation of the glass in the DFT code, 6 runs (114 atoms): 89 to 119 s each on 16 vCPUs (AMD EPYC).", "levels of the glass in the DFT code, once with HSE06 and twice with dielectric-dependent PBE0, 6 runs (114 atoms): 182 to 553 s each on 16 vCPUs (AMD EPYC).", "melt and quench of the insulator on the channel with PET-MAD, 10 runs (294 atoms): 1,124 to 1,945 s each on 16 vCPUs (AMD EPYC).", "r²SCAN relaxation of the stack in the DFT code, 10 runs (390 atoms): 142 to 563 s each on 16 vCPUs (AMD EPYC, Intel Xeon)."]}